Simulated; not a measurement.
{"formula": "Y5Co5Ga", "space_group": "Cmcm", "property": "magnetic ground state among collinear orders", "method": {"name": "r²SCAN", "program": "dft", "known_error": "On metals of V to Ni other than oxides and halides in our tests, it told rightly whether a magnet has a net moment or is an antiferromagnet in 82 of 96, made strong magnets' net moments 14% too large on average, and gave moments to 13 of 22 that have no magnetic order. Its competing phases and elements may have used one too. Put on one zero, their energies agreed within 0.13 meV per atom in nine of ten, but about one magnetic run in fifty ended in another state."}, "notes": ["The moments are spins alone, and a site's is that within a sphere whose radius is about 0.4 of its atom's shortest bond.", "A label such as Y1 counts that element's sites, in the structure's order.", "r²SCAN puts the magnetic metals Cr, Fe and Co too low in energy beside many of their compounds, so one that has been made can seem unstable, most of all where that element is among its competing phases.", "r²SCAN can give a metal moments that are too large, or that the real one lacks, and can choose the wrong order."], "caution": "Some of these results are doubtful; see the notes after them.", "values": {"magnetic_order": "antiferromagnetic", "kind_of_order_is_decided_in_this_method": true, "net_moment_μB_per_formula_unit": 0.0, "site_moments_μB": {"Y1": [0.14, -0.14], "Y2": [0.09, -0.09], "Y3": [0.09, -0.09], "Co1": [1.34, -1.34], "Co2": [1.37, -1.37], "Co3": [1.45, -1.45]}, "list_of_orders": [{"order": "the ground state's order (spins opposed in none of the Co3–Co3 pairs at 2.52 Å, none of the Co1–Co1 pairs at 4.23 Å and all of the Co3–Co3 pairs at 4.82 Å)", "energy_meV_per_magnetic_atom": -7.2}, {"order": "spins opposed in none of the Co3–Co3 pairs at 2.52 Å, all of the Co1–Co1 pairs at 4.23 Å and half of the Co3–Co3 pairs at 4.82 Å", "energy_meV_per_magnetic_atom": -5.8}, {"order": "parallel spins", "energy_meV_per_magnetic_atom": 0}]}, "structure": {"cell": {"a": 4.232, "b": 10.272, "c": 20.062}, "sites": [["Y", "4c", 0, 0.269, 0.25], ["Y", "8f", 0, -0.0168, 0.1547], ["Y", "8f", 0, 0.2734, 0.0662], ["Co", "4c", 0, 0.5744, 0.25], ["Co", "8f", 0, 0.3234, 0.6519], ["Co", "8f", 0, 0.4348, 0.5536], ["Ga", "4a", 0, 0, 0]], "relaxed_in": "r²SCAN", "starting_structure": "a measured one from the Crystallography Open Database"}, "ground_state": {"method": "r²SCAN", "program": "dft", "energy_above_hull_meV_per_atom": 51}, "notes_on_the_results": {"notes": ["By their coarse meshes of k-points, the list's energies can be several meV off.", "Spins are parallel out to 4.81 Å, and opposed in all of the Co3–Co3 pairs at 4.85 Å and in all of the Co2–Co3 pairs at 4.93 Å. The spins form alternating (100) layers, 2.1 Å apart.", "This is the lowest state found from 82 collinear starts. The list's distances and energies, per Co, are from rougher runs with fewer k-points, on the structure relaxed from parallel spins. With the two compared states relaxed and with the full k-points, this state lies 7.5 meV per Co below parallel spins. The list leaves out further states, from +7.8 up."]}}